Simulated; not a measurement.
{"material": "Al0.75Sc0.25N with La on 8.33% of the cation sites, as a (0001) film at 0% biaxial strain", "series": ["Wurtzites with 4 La on cation sites, in a cell of 48 formula units, as a film at 0% strain: the host changes", "Al0.75Sc0.25N with 4 X on cation sites, in a cell of 48 formula units, as a film at 0% strain: the element X changes", "Al0.75Sc0.25N with n La on cation sites, in a cell of 48 formula units, as a film at 0% strain: the number n changes", "Al0.75Sc0.25N with 4 La on cation sites, in a cell of 48 formula units, as a film: the strain changes"], "method": "Plane-wave PAW DFT in our DFT code, with static nuclei, in a neutral periodic cell of 48 formula units, Al32Sc12La4N48. Structures were searched with the learned potential PET-MAD, which also proposed the steps, and relaxed on r²SCAN+rVV10's forces at the k-point (¼, ¼, ¼). Values in r²SCAN, PBEsol and LDA are each relaxed again in that functional, on its own lattice, and HSE06's are single points on the r²SCAN+rVV10 structures. Energies, gaps and charges are taken on four k-points that include Γ, after a search for lower electronic states, which also tries spin in the main method, and in the others if the gap is narrow. A gap is between the last filled and the first empty level there, a defect's included. The smooth cutoff is centred at 570 eV, or 510 eV in HSE06. The film is a bulk cell with no surfaces, whose plane is held at this strain from the same composition's stress-free wurtzite phase (positive is tensile). Its height is free. The cations are in one fixed quasi-random arrangement. VASP 6.6.1 repeated the r²SCAN+rVV10 points at (¼, ¼, ¼) and 600 eV. Coordinations are Hoppe's effective ones, with their weighted bond lengths. The dopants' and vacancies' sites aren't searched again in the reversed state, so it can differ in energy. Uniform reversal is a climbing elastic band on which the columns of atoms along c are held in step. The atoms are otherwise free. A barrier is its top over the starting state. That top wasn't tested for a second unstable direction, so a lower way may lie beside it. The polarisation is half the charge that a reversal moves along c, by Berry phases. Those phases, and the images' and the reversed state's energies, are at (¼, ¼, ¼). The steepest slope is the field along c at which the band's own path would run downhill throughout. Nothing is relaxed in a field, so it only estimates the intrinsic coercive field. Real films switch by nuclei and moving walls, at lower fields. The free path holds no atoms, and its barrier depends on the cell's size. It was searched with PET-MAD, on which its way between the saddles rests. The other methods have only the saddle that is highest in the main one.", "known_errors": ["The checks against measurements give mean differences, for r²SCAN+rVV10 unless another method is named. Our marks were set beforehand. A value's is in brackets, and changes between compositions or stresses have to be within 50% of their size, with 80% going the right way.", "The polarisation, against the remanent one of AlScN, AlBN, AlYN, AlGdN, GaScN and ZnMgO films: 7% off on 15 values (mark 10%); the changes are 37% off; 6 of 6 go the right way. This met our marks.", "The steepest slope of a uniform reversal's energy against its polarisation, in stress-free cells, against alloy films' coercive fields: 4.0 times as large on 9 values (mark 50%). This missed our marks. In clamped AlScN it's 6 times. Films switch by nuclei and moving walls.", "That slope's relative changes, against those of coercive fields: the changes are 39% off; 12 of 14 go the right way. This met our marks.", "Barriers have no measured values. Other dopants weren't checked, nor the effects of vacancies.", "VASP's r²SCAN+rVV10 differs by 1% on 6 barriers (of 228 meV per formula unit on average).", "In undoped crystals, on 24 barriers (of 409 meV per formula unit on average), the differences from the RPA are 3% for r²SCAN+rVV10, 4% for r²SCAN, 8% for PBEsol, 4% for LDA and 2% for HSE06.", "The free path is searched twice, the second time harder, and the lower sound one is kept. ", "Our DFT code warns that the Berry phases' mesh is coarse, but 2×2×4 k-points changed 7 polarisations by 0.2% at most.", "Another quasi-random arrangement of the dopants changed 12 uniform barriers by 4% on average, and 19 meV per formula unit at most."], "starting_state": {"r²SCAN+rVV10": {"a_A": 3.292, "c_A": 5.093, "c_over_a": 1.547, "mean_u": 0.3932, "least_and_most_buckling_of_a_column_A": [0.2, 0.68], "volume_per_cation_site_A3": 23.9, "by_element": {"Al": {"coordination": 4.0, "bond_A": 1.913, "bader_charge_e": 2.49}, "La": {"coordination": 4.0, "bond_A": 2.324, "bader_charge_e": 1.79}, "Sc": {"coordination": 4.0, "bond_A": 2.093, "bader_charge_e": 1.88}, "N": {"coordination": 3.6, "bond_A": 1.951, "bader_charge_e": -2.28}}, "mean_stress_in_the_plane_GPa": 0.0}, "gap_eV": {"r²SCAN+rVV10": 2.94, "HSE06": 3.77}}, "uniform_reversal": {"by the layered hexagonal structure": {"motion": "Each buckled layer flattens, and buckles the other way.", "barrier_meV_per_formula_unit": {"r²SCAN+rVV10": 343.7, "r²SCAN": 347.3, "PBEsol": 296.5, "LDA": 302.4, "HSE06": 338.0, "r²SCAN+rVV10 in VASP": 343.2}, "polarisation_uC_per_cm2": {"r²SCAN+rVV10": 110.6, "r²SCAN": 110.8, "PBEsol": 109.0, "LDA": 110.1}, "steepest_slope_as_a_field_there_and_back_MV_per_cm": {"r²SCAN+rVV10": [29.2, 28.1], "r²SCAN": [29.6, 28.3], "PBEsol": [25.5, 24.7], "LDA": [26.4, 25.5]}, "reversed_state's_energy_meV_per_formula_unit": {"r²SCAN+rVV10": 23.3, "r²SCAN": 22.1, "PBEsol": 20.5, "LDA": 22.8}, "r²SCAN+rVV10": {"anions'_mean_travel_against_the_cations_A": 1.106, "effective_charge_of_an_anion_over_that_travel_e": -2.98, "images": {"charge_switched_uC_per_cm2": [0.0, 4.8, 15.7, 34.6, 58.9, 85.3, 112.6, 139.5, 165.6, 189.1, 206.3, 216.4, 221.3], "energy_meV_per_formula_unit": [0.0, 10.5, 51.9, 130.0, 230.0, 312.1, 343.4, 313.4, 234.7, 141.5, 71.8, 33.7, 23.3], "largest_force_left_eV_per_A": 0.08}}, "top": {"r²SCAN+rVV10": {"a_A": 3.292, "c_A": 4.701, "c_over_a": 1.428, "mean_u": 0.5032, "least_and_most_buckling_of_a_column_A": [-0.04, 0.0], "volume_per_cation_site_A3": 22.06, "by_element": {"Al": {"coordination": 3.4, "bond_A": 1.852, "bader_charge_e": 2.5}, "La": {"coordination": 4.2, "bond_A": 2.265, "bader_charge_e": 1.74}, "Sc": {"coordination": 4.0, "bond_A": 2.039, "bader_charge_e": 1.86}, "N": {"coordination": 3.2, "bond_A": 1.892, "bader_charge_e": -2.28}}, "mean_stress_in_the_plane_GPa": -23.2}, "gap_eV": {"r²SCAN+rVV10": 1.86, "HSE06": 2.54}}}}, "lowest_free_path_found": {"search": "PET-MAD relaxed 10 paths, towards 1 reversed state. The one that was kept, by its r²SCAN+rVV10 top, began as the route by the layered hexagonal structure, taken by single columns. It has 18 high summits in PET-MAD, of which r²SCAN+rVV10 refined 1.", "barrier_meV_per_formula_unit": {"r²SCAN+rVV10": 62.7, "r²SCAN": 58.8, "PBEsol": 61.7, "LDA": 65.3, "HSE06": 58.4, "r²SCAN+rVV10 in VASP": 63.6}, "r²SCAN+rVV10": {"barrier_eV_per_cell": 3.01, "barrier_over_the_lowest_uniform_one": 0.18, "columns_at_the_top": {"under a fifth of the way": 6, "on their way": 1, "over four fifths of the way": 17}}, "top": {"r²SCAN+rVV10": {"a_A": 3.292, "c_A": 5.21, "c_over_a": 1.583, "mean_u": 0.5518, "least_and_most_buckling_of_a_column_A": [-0.74, 0.76], "volume_per_cation_site_A3": 24.45, "by_element": {"Al": {"coordination": 3.9, "bond_A": 1.908, "bader_charge_e": 2.49}, "La": {"coordination": 4.0, "bond_A": 2.337, "bader_charge_e": 1.8}, "Sc": {"coordination": 4.0, "bond_A": 2.099, "bader_charge_e": 1.89}, "N": {"coordination": 3.5, "bond_A": 1.948, "bader_charge_e": -2.28}}, "mean_stress_in_the_plane_GPa": 1.0}, "gap_eV": {"r²SCAN+rVV10": 3.03, "HSE06": 3.81}}}, "changes": {"from": "Al0.75Sc0.25N with La on 8.33% of the cation sites, stress-free", "the barrier to uniform reversal by the layered hexagonal structure, in meV per formula unit": {"r²SCAN+rVV10": 161.6, "r²SCAN": 157.3, "PBEsol": 158.2, "LDA": 166.0, "HSE06": 160.9, "methods_agree_on_the_sign": "yes"}, "the barrier on the lowest free path found, in meV per formula unit": {"r²SCAN+rVV10": 2.8, "r²SCAN": 2.0, "PBEsol": 5.1, "LDA": 6.0, "HSE06": 2.6, "methods_agree_on_the_sign": "too close to tell"}, "the polarisation that reverses by the layered hexagonal structure, in μC/cm²": {"r²SCAN+rVV10": -0.2, "r²SCAN": -0.2, "PBEsol": -0.2, "LDA": -0.3, "methods_agree_on_the_sign": "too close to tell"}}, "r²SCAN+rVV10_structure_at_the_top_by_the_layered_hexagonal_structure": {"cell_A": [[9.876, 0.0, 0.0], [0.0, 11.403, 0.0], [0.0, 0.0, 9.401]], "fractional_positions": {"Al": "0.0022 0.0012 0.9759; 0.1633 0.2478 0.0052; 0.0066 0.1566 0.2420; 0.1711 0.4079 0.2321; 0.9983 0.9962 0.4686; 0.1674 0.2445 0.4512; 0.9994 0.1413 0.7068; 0.0039 0.4942 0.9909; 0.1686 0.9268 0.2329; 0.9933 0.4962 0.4610; 0.1627 0.7522 0.4831; 0.9880 0.6771 0.7084; 0.1617 0.9170 0.7107; 0.3407 0.1723 0.2247; 0.4996 0.4114 0.2348; 0.5099 0.2479 0.4715; 0.3302 0.5004 0.9789; 0.4958 0.7596 0.9702; 0.4975 0.9283 0.2233; 0.4990 0.7606 0.4723; 0.5014 0.9214 0.7218; 0.8529 0.2323 0.9952; 0.6668 0.1638 0.2279; 0.6663 0.0022 0.4670; 0.8361 0.2368 0.4552; 0.6736 0.1510 0.7199; 0.8334 0.7625 0.9535; 0.8307 0.9346 0.2389; 0.6663 0.5041 0.4656; 0.8296 0.7604 0.4840; 0.6655 0.6860 0.6966; 0.8306 0.9229 0.7035", "La": "0.1487 0.4013 0.7313; 0.9934 0.6772 0.2230; 0.8178 0.3985 0.7277; 0.6786 0.5158 0.9675", "Sc": "0.1583 0.7482 0.9545; 0.3219 0.0036 0.9750; 0.5092 0.2503 0.9756; 0.3331 0.0013 0.4699; 0.3393 0.1624 0.7220; 0.5000 0.4178 0.7067; 0.3381 0.6691 0.2224; 0.3297 0.4984 0.4659; 0.3385 0.6762 0.7156; 0.6738 0.9929 0.9774; 0.8331 0.4008 0.2310; 0.6596 0.6810 0.2403", "N": "0.0022 0.9964 0.2375; 0.1706 0.2432 0.2304; 0.0069 0.1595 0.4585; 0.1529 0.4049 0.4652; 0.9980 0.9864 0.7088; 0.1544 0.2095 0.7279; 0.0115 0.1581 0.9927; 0.1681 0.4176 0.0009; 0.0103 0.4812 0.2479; 0.1850 0.7732 0.2197; 0.9959 0.6702 0.4813; 0.1556 0.9119 0.4741; 0.9808 0.5234 0.7074; 0.1512 0.7563 0.7224; 0.9731 0.6536 0.9540; 0.1523 0.9176 0.9709; 0.3316 0.0105 0.2282; 0.5063 0.2489 0.2237; 0.3396 0.1815 0.4722; 0.5113 0.4088 0.4717; 0.3316 0.9851 0.7200; 0.5266 0.2423 0.7272; 0.3256 0.1791 0.9790; 0.4835 0.4206 0.9757; 0.3345 0.4858 0.2371; 0.4939 0.7721 0.2347; 0.3318 0.6814 0.4747; 0.5108 0.9204 0.4681; 0.3333 0.5063 0.7134; 0.5108 0.7664 0.7091; 0.3453 0.6622 0.9717; 0.4910 0.9155 0.9789; 0.6630 0.0045 0.2225; 0.8378 0.2245 0.2434; 0.6670 0.1624 0.4652; 0.8284 0.4074 0.4656; 0.6646 0.9939 0.7247; 0.8399 0.2069 0.7105; 0.6893 0.1681 0.9842; 0.8688 0.3899 0.9997; 0.6562 0.4988 0.2399; 0.8135 0.7823 0.2372; 0.6648 0.6747 0.4699; 0.8296 0.9259 0.4758; 0.6488 0.5308 0.6963; 0.8290 0.7623 0.7011; 0.6657 0.7079 0.9664; 0.8530 0.9163 0.9699"}}, "run_times": ["one route's r²SCAN+rVV10 relaxations and elastic bands in our DFT code, with starts and steps from PET-MAD (96 atoms): 788 s on 8 vCPUs (Intel Xeon).", "a search for paths with PET-MAD, and its r²SCAN+rVV10 saddles in our DFT code, 2 runs (96 atoms): 2,357 to 4,562 s each on 16 vCPUs (AMD EPYC, Intel Xeon).", "r²SCAN+rVV10 single points in our DFT code, with a search for lower electronic states and Bader charges (96 atoms): 851 s on 8 vCPUs (Intel Xeon).", "the phases, bands and saddle relaxed again in r²SCAN, in our DFT code, with steps from PET-MAD (96 atoms): 804 s on 8 vCPUs (Intel Xeon).", "r²SCAN single points in our DFT code, with a search for lower electronic states (96 atoms): 222 s on 8 vCPUs (AMD EPYC).", "the phases, bands and saddle relaxed again in PBEsol, in our DFT code, with steps from PET-MAD (96 atoms): 634 s on 8 vCPUs (Intel Xeon).", "PBEsol single points in our DFT code, with a search for lower electronic states (96 atoms): 90 s on 8 vCPUs (Intel Xeon).", "the phases, bands and saddle relaxed again in LDA, in our DFT code, with steps from PET-MAD (96 atoms): 756 s on 8 vCPUs (Intel Xeon).", "LDA single points in our DFT code, with a search for lower electronic states (96 atoms): 138 s on 8 vCPUs (Intel Xeon).", "HSE06 single points in our DFT code, with a search for lower electronic states (96 atoms): 762 s on 16 vCPUs (Intel Xeon).", "r²SCAN+rVV10 single points in our DFT code, with a search for lower electronic states and Berry phases (96 atoms): 470 s on 8 vCPUs (AMD EPYC).", "r²SCAN single points in our DFT code, with a search for lower electronic states and Berry phases (96 atoms): 534 s on 8 vCPUs (Intel Xeon).", "PBEsol single points in our DFT code, with a search for lower electronic states and Berry phases (96 atoms): 214 s on 8 vCPUs (Intel Xeon).", "LDA single points in our DFT code, with a search for lower electronic states and Berry phases (96 atoms): 95 s on 8 vCPUs (AMD EPYC)."]}